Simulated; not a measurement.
{"formula": "Ga7AlP8", "space_group": "F-43m", "property": "core-level binding energy in X-ray photoemission", "of": {"line": "P 2p3/2"}, "method": {"name": "HSE06 without the valence electrons' spin–orbit coupling, with a core electron taken out of one atom in a supercell of 64 atoms, and the valence electrons relaxed (ΔSCF)", "program": "dft", "known_error": "In our tests without moments, this calculation in HSE06 missed 25 measured lines of B to Ti by 0.45 eV on average, mostly on the low side."}, "notes": ["The hole leaves the supercell charged. The DFT code adds 0.21 eV for its periodic images, with the electrons' permittivity of 9.1 that it gives in r²SCAN.", "Counted from the valence band's top, an energy tells as much of that top as of the atom's charge, and a spectrum that is counted from the Fermi level would lie higher.", "The sites of P are numbered as the structure lists them, and a value without a site is the mean over its atoms.", "The energies are the calculation's own, with no measured line to set their scale. In the supercell, the DFT code's search for a lower state of the electrons was off. Satellites, vibrations and surfaces are left out.", "The remaining notes are on the crystal's structure and ground state.", "The gap in r²SCAN is typically 20 to 30% too narrow, by our tests."], "values": {"binding_energy_from_the_valence_band_top_eV": 127.9, "binding_energy_from_the_valence_band_top_by_site_eV": {"P1": 127.87, "P2": 127.93}, "counted_from": "the valence band's top"}, "structure": {"cell": {"a": 10.912}, "sites": [["Ga", "4a", 0, 0, 0], ["Ga", "24g", 0.0001, 0.25, 0.25], ["Al", "4b", 0.5, 0.5, 0.5], ["P", "16e", 0.375, 0.375, 0.375], ["P", "16e", 0.875, 0.875, 0.875]], "relaxed_in": "r²SCAN", "starting_structure": "an ordered model of a disordered alloy, made by putting other elements into a structure from the Materials Project or the Crystallography Open Database and relaxing it with the learned potential PET-OMat"}, "ground_state": {"method": "r²SCAN", "program": "dft", "energy_above_hull_meV_per_atom": 2, "magnetic_order": "none"}, "notes_on_the_results": {"notes": ["The same calculation in plain r²SCAN gives a mean of 130.00 eV. Part of that difference is the core's own, and alike in all of the element's crystals."]}, "run_times": {"this_property": ["HSE06 single point (16 atoms, 32 k-points): 31 s on 16 vCPUs (AMD EPYC).", "r²SCAN DFPT permittivity and Born charges with their ground state (16 atoms, 4×4×4 k-mesh, 4×4×4 k-mesh for the density and further k-points of its own for the field's response): 17 s on 16 vCPUs (AMD EPYC).", "pydefect, image-charge correction: 2 s on 4 vCPUs (Intel Xeon).", "HSE06 ΔSCF core-level binding energy from a ground state and a spin-polarised core-hole run, 2 runs (64 atoms, 2×2×2 k-mesh): 19 to 20 min each on 32 vCPUs (AMD EPYC).", "r²SCAN single point (16 atoms, 32 k-points): 8 s on 4 vCPUs (AMD EPYC).", "r²SCAN ΔSCF core-level binding energy from a ground state and a spin-polarised core-hole run, 2 runs (64 atoms, 2×2×2 k-mesh): 45 to 61 s each on 16 vCPUs (AMD EPYC).", "Together these used 21 vCPU-hours."]}}